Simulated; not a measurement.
{"formula": "Cs3Zn(NO3)I4", "space_group": "Pnma", "property": "effective masses", "method": {"name": "r²SCAN+rVV10 without spin–orbit coupling or phonons, as the bare bands' conductivity masses, averaged over each edge's carriers at 300 K", "program": "The DFT code and BoltzTraP2 26.3.1"}, "notes": ["A carrier's mass is the harmonic mean over directions.", "The distance to the next band is the least at one k-point, among the states within 0.1 eV of the edge.", "A density-of-states mass gives the effective density of states at 300 K, and can lie under the conductivity mass where a band isn't parabolic.", "Spin–orbit coupling on its heavy atoms can change the masses markedly.", "The remaining notes are on the crystal's structure and ground state.", "The gap in r²SCAN+rVV10 is typically 20 to 30% too narrow, by our tests.", "With spin–orbit coupling a gap in r²SCAN+rVV10 is usually too narrow, so it needn't be nearer the real one than the gap without."], "caution": "Some of these results are doubtful; see the notes after them.", "structure": {"cell": {"a": 9.959, "b": 11.514, "c": 14.065}, "sites": [["Cs", "4c", 0.0704, 0.25, 0.053], ["Cs", "8d", 0.0982, 0.0099, 0.3191], ["Zn", "4c", 0.1723, 0.25, 0.5978], ["N", "4c", 0.321, 0.25, 0.2726], ["I", "4c", 0.1228, 0.25, 0.7799], ["I", "4c", 0.4534, 0.25, 0.0063], ["I", "8d", 0.2011, 0.5588, 0.0561], ["O", "4c", 0.2013, 0.25, 0.2443], ["O", "8d", 0.1202, 0.6554, 0.7874]], "relaxed_in": "r²SCAN+rVV10", "starting_structure": "a calculated one from the Materials Project"}, "values": {"electron_mass_mₑ": 17, "electron_masses_by_direction_mₑ": {"along a": 11, "along c": 18, "along b": 29}, "electron_density_of_states_mass_mₑ": 10, "effective_density_of_conduction_states_at_300_K_per_cm3": 7.9e+20, "conduction_bottom_at": "Γ", "distance_to_the_next_conduction_band_eV": 0.0, "hole_mass_mₑ": 2.7, "hole_masses_by_direction_mₑ": {"along a": 1.6, "along b": 3.3, "along c": 5.4}, "hole_density_of_states_mass_mₑ": 2.6, "effective_density_of_valence_states_at_300_K_per_cm3": 1e+20, "valence_top_at": "Γ", "distance_to_the_next_valence_band_eV": 0.0}, "ground_state": {"method": "r²SCAN+rVV10", "program": "dft", "energy_above_hull_meV_per_atom": 37, "magnetic_order": "none"}, "notes_on_the_results": {"notes": ["The remaining notes are on the crystal's structure and ground state.", "The ground state's band edges weren't searched for again with spin–orbit coupling, so its gap with that may be too wide."], "on_the_method": {"known_error": "We have no test on bands as narrow as its electrons', whose masses depend strongly on the functional, and whose real carriers often hop as small polarons, while in our tests the holes' masses of nine semiconductors were 13% off HSE06's."}}, "run_times": {"this_property": ["r²SCAN+rVV10 single point with band energies, 7 runs (48 atoms, 8 k-points): from 25 s (bands at 1 k-point) to 11 min (bands at 320 k-points) on 16 vCPUs, summing to 30 min.", "BoltzTraP2, band interpolation and Boltzmann transport (48 atoms, 22 bands, 283 irreducible k-points): 6 s on 4 vCPUs (AMD EPYC).", "Together these used 7.9 vCPU-hours."]}}